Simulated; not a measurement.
{"formula": "Fe3OF5", "space_group": "P1", "property": "refractive index and optical absorption", "method": {"name": "r²SCAN+U by independent particles, moved to HSE06's gap, without excitons, local fields, phonons or spin–orbit coupling", "program": "dft", "known_error": "We have no test on magnets, and in our tests on 54 other crystals with direct gaps over 1.2 eV, it missed the refractive index measured below the gap by 3% on average."}, "notes": ["In a magnet one shift for all transitions is crude, and those within an ion's own shell, which colour many such crystals, are missing.", "The onsets share the error of HSE06's gap. In our tests on 44 magnetic insulators of 3d metals, HSE06 missed the measured gap, mostly an edge of absorption, by 0.7 eV on average, and was usually too wide.", "Coordinates of k are in the reciprocal axes of the conventional cell.", "The remaining notes are on the crystal's structure and ground state.", "In our tests on five chlorides and bromides, the gap in r²SCAN with a U was up to 1.5 eV too narrow. We have tested no fluoride, whose gap may be several eV too narrow.", "r²SCAN+U can choose the wrong magnetic order, or give one to a crystal that really has none."], "caution": "Some of these results are doubtful; see the notes after them.", "structure": {"cell": {"a": 4.697, "b": 5.684, "c": 7.961, "alpha": 91.7, "beta": 90.36, "gamma": 90.05}, "sites": [["Fe", "1a", 0, 0, 0], ["Fe", "1a", 0.0093, 0.6822, 0.6903], ["Fe", "1a", 0.4446, 0.5207, 0.0205], ["Fe", "1a", 0.4815, 0.8362, 0.3348], ["Fe", "1a", 0.4958, 0.1898, 0.665], ["Fe", "1a", 0.9914, 0.3646, 0.3259], ["O", "1a", 0.2008, 0.7075, 0.8915], ["O", "1a", 0.2903, 0.5424, 0.2316], ["F", "1a", 0.1818, 0.0434, 0.2363], ["F", "1a", 0.1816, 0.3962, 0.5835], ["F", "1a", 0.2754, 0.8891, 0.5708], ["F", "1a", 0.2944, 0.2201, 0.9048], ["F", "1a", 0.6881, 0.1575, 0.4308], ["F", "1a", 0.6919, 0.8, 0.0929], ["F", "1a", 0.6956, 0.4874, 0.775], ["F", "1a", 0.7748, 0.3083, 0.0873], ["F", "1a", 0.7914, 0.6632, 0.4623], ["F", "1a", 0.7918, 0.9746, 0.7558]], "relaxed_in": "r²SCAN+U (U = 2.5 eV on Fe)", "starting_structure": "a calculated one from the Alexandria database"}, "values": {"refractive_index_at_long_wavelengths": 1.74, "electronic_permittivity": 3.04, "refractive_index_at_589_nm": 1.8, "refractive_index_at_589_nm_by_polarisation": {"at 20° from b": 1.71, "at 22° from a": 1.77, "at 12° from c": 1.91}, "birefringence_at_long_wavelengths": 0.141, "birefringence_at_589_nm": 0.203, "abbe_number": null, "onset_of_direct_absorption_at_1_per_μm_eV": 1.88, "onset_above_band_gap_eV": 0.36, "onset_of_direct_absorption_at_10_per_μm_eV": 3.78, "direct_absorption_at_589_nm_per_μm": 0.012, "efficiency_of_an_ideal_solar_cell_0.5_μm_thick_by_direct_absorption_percent": 11.7}, "ground_state": {"method": "r²SCAN+U", "program": "dft", "energy_above_hull_meV_per_atom": 37, "magnetic_order": "ferrimagnetic"}, "notes_on_the_results": {"notes": ["Every transition is moved up by 0.60 eV, which makes the least direct gap 1.55 eV, as in HSE06. The band gap in HSE06 is 1.51 eV, and without a phonon or the flip of a spin nothing is absorbed between the two.", "The transition across r²SCAN+U's least direct gap, at the zone-boundary point k = (0.5, 0, 0), is forbidden or nearly so: its Kane energy 2|p|²/m is under 0.01 eV. No transition at that point up to 3.0 eV higher has a mean Kane energy of 1 eV.", "Direct absorption that is under 1 per μm, but can still matter in a thick piece, begins at the least direct gap of 1.55 eV.", "Some polarisation reaches 1 per μm at 1.74 eV, but from 2.52 to 2.67 eV none does, and only at 2.97 eV do they all. The first polarisation lies at 47° from b and the last at 31° from b, 78° apart. In between, the strongest absorption falls back to 0.01 per μm, at 2.09 eV.", "Up to 9 eV, the mean ε₂, smoothed by 0.1 eV, has 6 peaks, of which the lowest in energy and the most prominent are 0.20 at 1.9 eV, 1.4 at 4.1 eV, 1.4 at 5.7 eV and 1.9 at 6.5 eV.", "Light of 589 nm lies above the direct gap, so the index there is the real part of a complex one, which we haven't tested and which can change fast with the wavelength. The mean index doesn't rise from 656 nm to 486, where it is 1.89 and 1.85, so it has no Abbe number.", "Sunlight (AM1.5G) offers 28.5 mA/cm² above the band gap of 1.51 eV, of which a film 500 nm thick on a mirror, with no reflection at its front, absorbs 10.7. With only the radiative loss of a perfect absorber with that gap, a film's efficiency would be 11.7%.", "A weaker band lies below the main absorption, and the onset at 1 per μm may be either's.", "The remaining notes are on the crystal's structure and ground state.", "Another structure of this formula, one from the Materials Project in space group C2/m, lies 23 meV per atom below the crystal."]}, "run_times": {"this_property": ["HSE06 single point with band energies (18 atoms, 40 k-points, bands at 4 k-points, spin-polarised): 3.4 min on 16 vCPUs (Intel Xeon).", "r²SCAN+U single point with independent-particle optics (18 atoms, 196 k-points, 98-point k-mesh for the optics, 168 bands, k·p interpolation between the k-points, spin-polarised): 4.9 min on 16 vCPUs (Intel Xeon).", "r²SCAN+U single point with independent-particle optics (18 atoms, 196 k-points, 1 k-point for the optics, 53 empty bands, spin-polarised): 5.8 min on 16 vCPUs (Intel Xeon).", "Together these used 3.8 vCPU-hours."]}}